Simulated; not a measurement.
{"title": "A matched pair for the selective deposition of Mo: MoCl₅, with SiMe₃(NMe₂) as the inhibitor, on Mo(110) and on H-terminated Si₃N₄", "precursor": "MoCl₅ [molybdenum pentachloride]", "inhibitor": "SiMe₃(NMe₂) [(dimethylamino)trimethylsilane]", "co-reactant": "H₂ [hydrogen]", "series": ["Selective deposition: MoCl₅ [molybdenum pentachloride], after SiMe₃(NMe₂) [(dimethylamino)trimethylsilane], on two surfaces. The first is bare Mo(110), and the second is each member in turn"], "method": "Plane-wave PAW DFT, on periodic slabs. Learned potentials quenched any glass and proposed the poses and paths, and r²SCAN+rVV10 refined the lowest, so it gives the structures, bond lengths and charges. The other functionals' energies are single points on those structures, with hybrids only where the slab has a gap. A lower pose or path may exist, and only a few sorts of first reaction were searched. On a layer those were up to three sorts at what is left of the surface, and one attack on the inhibitor.", "known_errors": "Such calculations failed our test of whether they predict a measured selectivity. A kinetic rule, which we fixed beforehand, turned their energies into a call of growth on one surface, on the other, or with no selectivity. It was right for 22 of 50 published cases (44%), where always saying “no selectivity” is right for 25. Of the 25 selective cases it got 6 and had 3 backwards, and it called 9 of the other 25 selective. Where all the functionals agreed it was right for 19 of 38. On 24 further cases it got 11, as does that same guess. This tests the slabs, the energies and that rule together, and says nothing of any one energy's accuracy. The simpler comparisons of rates that are given here weren't tested themselves, and neither they nor the methods' agreement should be read as a forecast of whether or where a film grows. Each surface is one small, ideal patch, which is taken to stay as it is. A rate is that of the most reactive site that was found, however scarce, so a face with few such sites can seem as reactive as one with many. Steps, grain boundaries, dirt, later reactions, the precursor's decomposition in the gas and the growth of nuclei are left out, so a ratio of first steps' rates isn't a film's selectivity. This method's transition states missed our check against measurements: r²SCAN+rVV10 put 18 of 19, mostly of small molecules on silicon and metals, lower against the gas than experiments do, and was off by 0.38 eV on average (76% of their mean size, or 3.7 decades in a rate at 250 °C), and rev-vdW-DF2 by 0.30 eV (59%). A second check judged r²SCAN+rVV10's mean errors by pass marks that we fixed beforehand. Its measurements are mostly of small molecules, and its desorptions mostly of weakly bound ones, near 200 K. The 55 free-energy barriers to desorption from metals were 22% off, mostly too high, which passes, but is no better than guessing one value for all (rev-vdW-DF2 was 30% off, mostly too low, and misses). Without Au and Ag r²SCAN+rVV10's error is 32%, which would miss. The 31 on bare oxides and graphite were 18% off, which passes (rev-vdW-DF2 was 29% off, and misses). The 20 prefactors of desorption were 1.5 decades off, mostly too high, which only just passes, but is no better than guessing one value for all. The 16 free-energy barriers to a first reaction on metals were 26% off, mostly too low, which misses (rev-vdW-DF2 was 26% off, mostly too low, and misses). The 14 free-energy barriers to a layer's decomposition on metals were 51% off, mostly too high, which misses, and is no better than guessing one value for all (rev-vdW-DF2 was 50% off, and misses). The worst was four times too high, in a perfect layer that left its fragments no free site, and 3 more layers gave no value. The 10 chances that a precursor reacts at a collision were 4.2 decades off, too high in 8, which misses, and is no better than guessing one value for all (rev-vdW-DF2 was 4.0 decades off, too high in 8, and misses). About half of those references are our estimates from the dose that saturates a face, whereas the calculation is for its best site. The 12 chances that H₂ or CH₄ reacts at a collision with a metal were 1.6 decades off, too high in 12, which passes (rev-vdW-DF2 was 1.0 decades off, too high in 10, and passes). The 43 full layers' densities were 27% off, which misses. On metals the outcome was right for 42 of 43 molecules that react on heating, and 18 of 27 that leave whole, which misses. Another 5 of its slowest cases hadn't ended. No rate was checked for a precursor of Mo, Ru or Hf, on a native oxide, or for any precursor on a layer.", "definitions": "Energies are electronic ones, in eV, with no zero-point term. A binding energy, a top and a reaction energy count from the surface and the molecule apart, and are negative where they lie lower. A reaction's top is its highest saddle, or what stands in for one, and its products may lie higher still. Its barrier is that top above the whole molecule's bound state, as it's given. No barrier was searched between that state and the gas or a path's start, so the desorption barrier is taken as the binding's size. A reaction's values are those of the site where its path was followed, and its product may lie lower at another. A table of the fastest reaction's rates takes each method's own fastest at each temperature. But on a layer each reaction's way in from the gas was followed too, and gives the top where it's the harder step. A layer's loss counts from the intact layer, with any co-reactant apart. It's that of one of the better-held molecules, so a weaker one may go sooner, and the last ones later. A method that has no value for it is given r²SCAN+rVV10's in the fates. Those and the uptakes are a freshly dosed layer's, before any co-reactant. A star marks what is bound to the surface, and ·H a molecule or ligand that has taken up a hydrogen.", "rates": {"about": "Rates are by transition-state theory, from each named method's energies on r²SCAN+rVV10's structures, with a value for each temperature. The spread is the range of the methods' logarithms. rev-vdW-DF2 and optB88-vdW are close kin, so their agreement shows little. Gases are ideal, with their translation, rigid rotation, symmetry number and spin. Calculated vibrations are r²SCAN+rVV10's harmonic ones, of the whole molecule and of the surface's light atoms that it engages. A small imaginary one counts as real, and any under 50 cm⁻¹ is raised to that. Vibrations from the clean face are r²SCAN+rVV10's harmonic ones for the same sort of state without the inhibitor, so they leave out any entropy that crowding takes. Estimated vibrations come from a rule of ours, which turns a gas's rigid motions into soft vibrations and is fitted to calculated ones, so their prefactors are only typical ones. On 919 calculated states, most of them outside that fit, it misses the free energy's thermal part by 12% on average (about 13-fold in a rate at 280 °C), and by far more with bulky ligands, so it's shifted to match a like calculated state where there is one. Every site is taken to cover 0.2 nm², to match the calculated one, to ignore its neighbours and to trap each molecule that strikes it while it's empty. Desorption follows from that by detailed balance. “At once” marks a constant over kT/h, about 10¹³ s⁻¹, where this theory fails and no spread is given. A reaction's rate is how fast an unreacted site is converted for good, if that were its only reaction. A product can fall back until its by-product leaves, or until a further step uses it up, which is assumed to take a second. Only the time that a site spends unreacted is counted, unless a reaction's note says otherwise, so a rate can exceed that step's. A reaction with no barrier, whose product lies below the bound molecule, is taken straight from the gas, with no wait as that molecule, so its rate is an upper limit. A layer's group that leaves as a molecule counts as lost only once it's in the gas. An H atom that splits off an arriving molecule on a metal is assumed not to return. The rate includes the wait for a molecule, so it can't exceed the collisions, and methods that all reach that limit may still differ on the barrier. Tunnelling, other conformers and a weakly bound molecule's free gliding are left out, so the spread isn't the whole error. These are single steps on an ideal face, and not rates of growth.", "celsius": [250, 400, 550], "pressures_Pa": {"precursor": 10, "inhibitor": 100, "co-reactant": 100}}, "surfaces": {"Mo(110)": {"is": "bare Mo(110)", "work_function_eV": {"r²SCAN+rVV10": 4.74}}, "H-terminated Si₃N₄": {"is": "β-Si₃N₄(0001) with 6.0 Si–H and 6.0 NH per nm²", "note": "The crystal's own narrow channels run straight through the slab, to its held back.", "slab's_band_edges_from_the_vacuum_eV": {"r²SCAN+rVV10": {"highest_filled": -5.17, "lowest_empty": -0.59}, "HSE06-D3(BJ)": {"highest_filled": -5.73, "lowest_empty": -0.74}}}}, "precursor_on_the_clean_surfaces": {"Mo(110)": {"cell": "1.12 nm², 64 atoms before the gas, 3×3 k-points and 510 eV", "doubts": ["Some of these results are doubtful; see the notes after them."], "whole_molecule": {"held_by": "4 bonds between its Mo and the face's Mo and 8 bonds between its Cl and the face's Mo", "shortest_distances_Å": {"its Mo to the face's Mo": 2.58, "its Cl to the face's Mo": 2.41}, "its_most_stretched_bond": "Mo–Cl, by 16%", "bader_charge_of_the_bound_molecule_e": -1.8, "binding_energy_eV": {"r²SCAN+rVV10": -6.78, "rev-vdW-DF2": -6.31, "optB88-vdW": -6.23, "spread": "0.55 eV (8%)"}, "vibrations": "calculated", "desorption": {"log10_prefactor_per_second_at_400_C": 17.4, "log10_rate_constant_per_second": {"r²SCAN+rVV10": [-46.6, -32.3, -23.3], "rev-vdW-DF2": [-42.0, -28.8, -20.4], "optB88-vdW": [-41.3, -28.2, -19.9], "spread": [5.3, 4.1, 3.4]}}}, "fastest_reaction_by_r²SCAN+rVV10_at_400_C": {"equation": "MoCl₅ → MoCl₄* + Cl*", "doubts": ["Some of these results are doubtful; see the notes after them."], "sort": "scission of its Mo–Cl bond", "bader_charge_of_the_gas's_atoms_at_its_end_e": -2.19, "reaction_energy_eV": {"r²SCAN+rVV10": -7.56, "rev-vdW-DF2": -6.98, "optB88-vdW": -6.85, "spread": "0.71 eV (9%)"}, "vibrations": "calculated", "notes_on_the_results": {"doubts": ["No barrier was found on the path to its product, so its rate is an upper limit."]}}, "notes_on_the_results": {"doubts": ["The search for poses also met a reacted state (MoCl₅ → MoCl₃* + Cl* + Cl*) at about -7.7 eV in r²SCAN+rVV10, below the bound molecule and every product on the surface that is given. No path to it is given, so the molecule may be held more firmly than these values and rates suggest."]}}, "H-terminated Si₃N₄": {"cell": "1.50 nm², 141 atoms before the gas, 1×1 k-points and 510 eV", "doubts": ["Some of these results are doubtful; see the notes after them."], "whole_molecule": "No adsorbed state in which it stays whole is given.", "fastest_reaction_by_r²SCAN+rVV10_at_400_C": {"equation": "Si–H* + MoCl₅ → Si–Cl* + MoHCl₄", "sort": "a swap of its Cl for the hydrogen of the face's Si–H", "lengths_at_its_top_Å": {"Si–H, parting": 2.03, "Si–Cl, forming": 2.35, "Mo–H, forming": 1.72}, "reaction_energy_with_the_by_product_in_the_gas_eV": {"r²SCAN+rVV10": -0.32, "rev-vdW-DF2": -0.23, "optB88-vdW": -0.21, "HSE06-D3(BJ)": -0.51, "spread": "0.30 eV (94%)"}, "desorption_barrier_of_the_by_product_eV": {"r²SCAN+rVV10": 0.48, "rev-vdW-DF2": 0.4, "optB88-vdW": 0.55, "HSE06-D3(BJ)": 0.65, "spread": "0.25 eV (52%)"}, "vibrations": "calculated and estimated"}, "other_reactions": [{"equation": "Si–H* + MoCl₅ → Si–MoCl₄* + HCl", "doubts": ["Its top is the highest structure on the lowest way through all that DFT's search calculated, and may be no true saddle."], "r²SCAN+rVV10": {"reaction_energy_with_the_by_product_in_the_gas_eV": 0.32}}], "notes_on_the_results": {"doubts": ["No bound state is given, since the lowest pose that seemed whole has one or more of its halogens bonded to the face, and so has reacted."]}}}, "inhibitor_on_the_clean_surfaces": {"Mo(110)": {"cell": "1.12 nm², 64 atoms before the gas, 3×3 k-points and 510 eV", "whole_molecule": {"held_by": "1 bond between its N and the face's Mo", "shortest_distances_Å": {"its N to the face's Mo": 2.45}, "its_most_stretched_bond": "Si–N, by 5%", "bader_charge_of_the_bound_molecule_e": -0.12, "binding_energy_eV": {"r²SCAN+rVV10": -1.33, "rev-vdW-DF2": -1.1, "optB88-vdW": -1.15, "spread": "0.23 eV (17%)"}, "vibrations": "calculated", "desorption": {"log10_prefactor_per_second_at_400_C": 18.3, "log10_rate_constant_per_second": {"r²SCAN+rVV10": [6.1, 8.9, 10.6], "rev-vdW-DF2": [8.4, 10.6, 12.0], "optB88-vdW": [7.9, 10.3, 11.7], "spread": [2.3, 1.7, 1.4]}}}, "fastest_reaction_by_r²SCAN+rVV10_at_400_C": {"equation": "SiMe₃(NMe₂) → C₅H₁₄NSi* + H*, by C–H scission", "doubts": ["Some of these results are doubtful; see the notes after them."], "sort": "scission of one of its C–H bonds", "lengths_at_its_top_Å": {"C–H, parting": 1.43}, "bader_charge_of_the_gas's_atoms_at_its_end_e": -1.11, "reaction_energy_eV": {"r²SCAN+rVV10": -2.35, "rev-vdW-DF2": -2.03, "optB88-vdW": -1.97, "spread": "0.38 eV (16%)"}, "vibrations": "calculated", "log10_prefactor_per_second_at_400_C": 12.0, "notes_on_the_results": {"doubts": ["By r²SCAN+rVV10 at 400 °C its H could return within a second, so its rate holds only if that H is carried off.", "Its reaction energy is that of a lower form of the product, to which no way was calculated."]}}, "other_reactions": [{"equation": "SiMe₃(NMe₂) → SiC₄H₁₂N* + CH₃*", "doubts": ["Some of these results are doubtful; see the notes after them."], "r²SCAN+rVV10": {"reaction_energy_eV": -2.36}, "notes_on_the_results": {"doubts": ["At 400 °C its product mostly falls back.", "Its reaction energy is that of a lower form of the product, to which no way was calculated."]}}, {"equation": "SiMe₃(NMe₂) → SiMe₃* + NMe₂*", "doubts": ["Some of these results are doubtful; see the notes after them."], "r²SCAN+rVV10": {"reaction_energy_eV": -2.42}, "notes_on_the_results": {"doubts": ["No path was found.", "On its path the molecule comes near its periodic image, so the values include that contact."]}}]}, "H-terminated Si₃N₄": {"cell": "1.50 nm², 141 atoms before the gas, 1×1 k-points and 510 eV", "whole_molecule": {"held_by": "no bond or hydrogen bond, going by distances", "shortest_distances_Å": {"its H to the face's H": 2.09}, "bader_charge_of_the_bound_molecule_e": 0.0, "binding_energy_eV": {"r²SCAN+rVV10": -0.56, "rev-vdW-DF2": -0.53, "optB88-vdW": -0.72, "HSE06-D3(BJ)": -0.69, "ωB97M-V": -0.66, "spread": "0.19 eV (34%)"}, "vibrations": "calculated", "desorption": {"log10_rate_constant_per_second": {"r²SCAN+rVV10": ["at once", "at once", "at once"], "rev-vdW-DF2": ["at once", "at once", "at once"], "optB88-vdW": [11.8, 13.0, "at once"], "HSE06-D3(BJ)": [12.0, "at once", "at once"], "ωB97M-V": [12.3, "at once", "at once"]}}}, "fastest_reaction_by_r²SCAN+rVV10_at_400_C": {"equation": "Si–H* + SiMe₃(NMe₂) → Si–NMe₂* + SiHMe₃", "sort": "a swap of its NMe₂ for the hydrogen of the face's Si–H", "lengths_at_its_top_Å": {"Si–H, parting": 2.1, "Si–N, forming": 1.93, "Si–H, forming": 1.61}, "reaction_energy_with_the_by_product_in_the_gas_eV": {"r²SCAN+rVV10": -0.19, "rev-vdW-DF2": -0.13, "optB88-vdW": -0.18, "HSE06-D3(BJ)": -0.23, "ωB97M-V": -0.24, "spread": "0.11 eV (58%)"}, "desorption_barrier_of_the_by_product_eV": {"r²SCAN+rVV10": 0.41, "rev-vdW-DF2": 0.37, "optB88-vdW": 0.52, "HSE06-D3(BJ)": 0.51, "ωB97M-V": 0.5, "spread": "0.15 eV (37%)"}, "vibrations": "calculated and estimated", "log10_prefactor_per_second_at_400_C": 10.3}, "other_reactions": [{"equation": "N–H* + SiMe₃(NMe₂) → N–SiMe₃* + HNMe₂", "r²SCAN+rVV10": {"reaction_energy_with_the_by_product_in_the_gas_eV": 0.3}}, {"equation": "Si–H* + SiMe₃(NMe₂) → Si–SiMe₃* + HNMe₂", "r²SCAN+rVV10": {"reaction_energy_with_the_by_product_in_the_gas_eV": 0.57}}]}}, "inhibitor_layers": {"Mo(110)": {"form": "a layer of SiC₅H₁₄N from SiMe₃(NMe₂), held by C–Mo and N–Mo bonds (SiMe₃(NMe₂) → SiC₅H₁₄N* + ½ H₂)", "molecules_in_the_cell": 3, "molecules_per_nm2": 2.0, "height_Å": 5.5, "bonds_to_the_face": {"C–Mo": {"for_each_molecule": 2.3, "mean_Å": 2.36}, "N–Mo": {"for_each_molecule": 1.0, "mean_Å": 2.44}}, "share_of_the_face_hidden_from_above": 0.82, "widest_opening_from_above_Å": 1.9, "widest_opening_with_one_missing_Å": 7.2, "energy_of_adding_the_first_eV": {"r²SCAN+rVV10": -1.64, "rev-vdW-DF2": -1.46, "optB88-vdW": -1.42, "spread": "0.22 eV (13%)"}, "loss_by_heat": {"equation": "C₅H₁₄NSi* → CH₂* + C₄H₁₂NSi*", "doubts": ["Only the scission of one of each molecule's Si–C bonds was searched. Its other bonds may part far sooner.", "Some of these results are doubtful; see the notes after them."], "reaction_energy_eV": {"r²SCAN+rVV10": -0.34, "rev-vdW-DF2": -0.27, "optB88-vdW": -0.13, "spread": "0.21 eV (62%)"}, "vibrations": "calculated and estimated", "log10_rate_of_crossing_its_top_per_molecule_per_second": {"r²SCAN+rVV10": [10.1, 10.6, 11.0], "rev-vdW-DF2": [10.3, 10.8, 11.1], "optB88-vdW": [9.4, 10.1, 10.5], "spread": [0.9, 0.7, 0.6]}, "notes_on_the_results": {"doubts": ["By r²SCAN+rVV10 at 400 °C its product mostly falls back, so its rate of crossing is an upper limit on its decomposing by this path.", "In C₅H₁₄NSi* → CH₂* + C₄H₁₂NSi* nothing was followed to the gas. Its products lie where the path ended, which may be far above their lowest places. So the molecule may decompose nearly as fast as it crosses that top."]}}, "loss_by_H₂": {"equation": "C₅H₁₄NSi* + H₂ → SiMe₃(NMe₂) + H*", "doubts": ["Some of these results are doubtful; see the notes after them."], "reaction_energy_with_the_by_product_in_the_gas_eV": {"r²SCAN+rVV10": 0.46, "rev-vdW-DF2": 0.46, "optB88-vdW": 0.58, "spread": "0.12 eV (26%)"}, "vibrations": "calculated", "notes_on_the_results": {"doubts": ["Its path passes through a minimum at -1.47 eV in r²SCAN+rVV10, and its rate includes the wait there, with another state's vibrations standing in for that minimum's.", "This is of H₂'s binding. The bound molecule has a bond far longer than in the gas (H–H, by 25%), so it's only loosely called whole.", "The layer is crowded, in that its weakest molecule gains 0.4 eV less than a lone one in r²SCAN+rVV10. Any one molecule's loss can relieve that, so a fast loss may only thin the layer."]}}}, "H-terminated Si₃N₄": {"no_layer": "No layer was built, since by r²SCAN+rVV10 the whole molecule leaves within a second even at 100 °C, and no reaction that was found would leave a lasting product within an hour at 1 kPa and up to 400 °C."}}, "precursor_on_a_layer_with_one_molecule_missing": {"Mo(110)": {"note": "These take the layer as given, though r²SCAN+rVV10 doesn't show it to stay at 250 or 400 or 550 °C.", "cell": "1.54 nm², with 130 atoms in the slab and its layer, 2×2 k-points and a cutoff of 510 eV", "not_searched": ["No further reaction was searched, since in the learned potential the precursor reacts freely with the face itself."], "whole_molecule": {"held_by": "bonding of its Mo to the face's Mo and bonding of its Cl to the face's Mo", "shortest_distances_Å": {"its Cl to the face's Mo": 2.45, "its Mo to the face's Mo": 2.63}, "height_of_its_Mo_above_the_undisturbed_layer's_highest_heavy_atom_Å": -2.5, "bader_charge_of_the_bound_molecule_e": -1.97, "binding_energy_eV": {"r²SCAN+rVV10": -7.35, "rev-vdW-DF2": -6.75, "optB88-vdW": -6.74, "spread": "0.61 eV (8%)"}, "vibrations": "estimated", "desorption": {"log10_prefactor_per_second_at_400_C": 18.1, "log10_rate_constant_per_second": {"r²SCAN+rVV10": [-51.4, -35.9, -26.1], "rev-vdW-DF2": [-45.7, -31.4, -22.4], "optB88-vdW": [-45.6, -31.4, -22.4], "spread": [5.8, 4.5, 3.7]}}}, "fastest_reaction_by_r²SCAN+rVV10_at_400_C": {"equation": "MoCl₅ → MoCl₄* + Cl*", "doubts": ["Some of these results are doubtful; see the notes after them."], "sort": "scission of its Mo–Cl bond", "reaction_energy_eV": {"r²SCAN+rVV10": -7.4, "rev-vdW-DF2": -6.86, "optB88-vdW": -6.82, "spread": "0.58 eV (8%)"}, "vibrations": "from the clean face and estimated", "notes_on_the_results": {"doubts": ["No barrier was found on the path to its product, so its rate is an upper limit.", "That nothing hinders its way from the gas is the learned potential's finding alone."]}}, "other_reactions": [{"equation": "MoCl₅ → its products* (Mo–Cl parted)", "doubts": ["Some of these results are doubtful; see the notes after them."], "r²SCAN+rVV10": {"reaction_energy_eV": -7.59}, "notes_on_the_results": {"doubts": ["No barrier was found.", "That nothing hinders its way from the gas is the learned potential's finding alone."]}}]}}, "comparison": {"about": "These are calculated steps on ideal slabs, and no forecast of whether or where a film grows, even where the methods agree. A rule that we built on such steps called 22 of 50 published cases of selective deposition rightly (44%), where always saying “no selectivity” gets 25. What follows comes from the same states as the rates above. The precursor's uptake is how often an empty site gains it for at least a second. Where the bound molecule stays that long, every collision is assumed to count, less any that a calculated saddle before that state turns back. Otherwise it's the collisions times the chance of its likeliest reaction that leaves its central atom there. It has a range where a product can fall back or carry that atom off, or where the whole molecule, if it ignored its neighbours, would fill most sites but leaves within a second, as the further step that uses that state up takes a second or no time. Where r²SCAN+rVV10 has a by-product leave within that second, its calculated exit is the further step, and gives no range. By our own criterion the inhibitor stays where a lone molecule takes the layer's form within 100 s at 100 Pa, and then can't return to the gas within a second. A form that loses an H to a metal, or an acidic one to a bare metallic nitride's N or a metal's adsorbed O (whose hop to the metal is assumed), stays instead unless it's over 0.2 eV uphill in free energy, with that H adsorbed or gone as H₂ at 0.1 Pa, and always where we lack the H's energy. The layer is then taken to be complete, unless heat removes one of its molecules, or takes one over the top of a scission on a metal (other than a β hydrogen's), within a second, which may only thin it, and the precursor then has no rate. Nor has it where a form that wouldn't last crosses such a top, or loses one of two fragments other than H, sooner than it returns to the gas. Otherwise, where no form stays the surface is taken to be clean, though a few molecules may still break there, and where only another form does, whose layer wasn't calculated, the precursor has no rate. A layer is full by our own cut-off on what a further molecule gains, and a missing molecule's site is as it was before the inhibitor came. Further bonds, cross-links and reactions of a molecule's leftover ligands are left out, and only a few sorts of loss were searched. A form that has given off a by-product is assumed not to return, though on a hydroxylated oxide it might, by taking a neighbouring OH's proton.", "the_inhibitor's_fate": {"Mo(110)": {"note": "These leave out a possible way of decomposing, which wasn't searched.", "r²SCAN+rVV10": ["thins or decomposes", "thins or decomposes", "thins or decomposes"], "rev-vdW-DF2": ["thins or decomposes", "thins or decomposes", "thins or decomposes"], "optB88-vdW": ["thins or decomposes", "thins or decomposes", "thins or decomposes"]}, "H-terminated Si₃N₄": {"r²SCAN+rVV10": ["reacts too slowly to stay", "reacts too slowly to stay", "reacts too slowly to stay"], "rev-vdW-DF2": ["reacts too slowly to stay", "reacts too slowly to stay", "reacts too slowly to stay"], "optB88-vdW": ["reacts too slowly to stay", "reacts too slowly to stay", "reacts too slowly to stay"], "HSE06-D3(BJ)": ["reacts too slowly to stay", "reacts too slowly to stay", "reacts too slowly to stay"], "ωB97M-V": ["reacts too slowly to stay", "reacts too slowly to stay", "reacts too slowly to stay"]}}, "log10_of_the_precursor's_uptake_on_Mo(110)_over_that_on_H-terminated Si₃N₄": {"without the inhibitor": {"r²SCAN+rVV10": ["9.1 to 10.2", 8.8, 7.9], "rev-vdW-DF2": [10.7, 9.2, 8.2], "optB88-vdW": [9.6, 8.4, 7.6], "spread": [1.6, 0.8, 0.6]}}, "at_400_C": {"without the inhibitor": "By r²SCAN+rVV10, on Mo(110) the precursor binds by 6.8 eV and stays, and is assumed to be taken up at every collision, which is an upper limit, as any barrier on its way in is left out. On H-terminated Si₃N₄ the precursor is taken up by reacting (Si–H* + MoCl₅ → Si–MoCl₄* + HCl), at very roughly 10^-5 s⁻¹. On H-terminated Si₃N₄ the top is approximate, so the rate is rough. Its calculated uptake is at least tenfold faster on Mo(110) by all 3 methods."}}, "run_times": {"about": "Measured hours of all the calculations that this pair draws on, most of which other records share. A card is a GPU.", "programs": ["dft", "dft", "PET-MAD-S 1.6.0", "simple-dftd3 1.7"], "r²SCAN+rVV10": {"core_hours": 1669.59}, "rev-vdW-DF2": {"core_hours": 125.33}, "optB88-vdW": {"core_hours": 110.56}, "HSE06-D3(BJ)": {"core_hours": 48.52, "card_hours": 0.01}, "ωB97M-V": {"core_hours": 51.88, "card_hours": 0.01}, "searches, and other runs": {"core_hours": 457.78, "card_hours": 0.21}}}